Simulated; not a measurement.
{"material": "amorphous Zn₀.₆Zr₀.₄O₀.₈₅N₀.₃₇ on InGaAs₂", "family": "amorphous insulators on silicon, germanium and other cubic channels", "design": {"channel": "InGaAs2", "host": "Zn", "guest": "Zr", "share": 0.4, "nitrogen": 0.3}, "what": "one periodic stack of amorphous Zn₀.₆Zr₀.₄O₀.₈₅N₀.₃₇ and InGaAs₂(001), with two interfaces", "formula": "Ga24In24Zn45Zr30As40N30O72", "method": "A stack is periodic, with two abrupt interfaces on InGaAs₂(001), and has no native oxide, interlayer, hydrogen or fixed charge. Both of the channel's faces end in Ga and In. The insulator has just enough extra anions to take the electrons of the faces' cut bonds. The channel is an unstrained, ordered cell of eight atoms, and not a random alloy. The insulator was melted and quenched between the faces by the learned potential PET-MAD, with every mass set to 25 u, under restraints that keep the channel whole, its back bonds free of anions, the anions apart and the film unpolarised. Then r²SCAN relaxed it for up to about eight steps at one k-point, with the channel's inner planes held, and lined up the two sides by the potentials at their atoms. The insulator's edges are medians over 6 cells of the glass alone, which PET-MAD quenched and r²SCAN relaxed. They are from PBE0 with 1/ε∞ of exact exchange, in one snapshot of PET-MAD's zero-point and 300 K vibrations. The channel's edges are HSE06's at r²SCAN's lattice, with the valence edge raised as spin–orbit coupling raises r²SCAN's. The code is our DFT code, but for the channel's lattice and spin–orbit shift and the glass's ε∞, which are VASP's.", "check_against_measurements": {"summary": "This method failed its check, against internal photoemission from one group on 12 channels and photoemission from seven groups on silicon. Between channels, a change in the insulator's conduction edge over the channel's valence edge was 0.68 eV off (root mean square), where 0.5 was allowed and predicting no change gives 0.70. A change of insulator was 0.69 eV off for electrons, against 0.64, and 0.87 for holes, against 0.92. Without silica, both were about twice as far off as predicting no change. Against internal photoemission, the conduction edges of insulators other than silica lay 0.5 eV too low on silicon, on average, and 0.5 eV too high on germanium. Barriers for holes were 0.7 eV too high on average, and Al₂O₃'s and HfO₂'s on silicon 0.9 to 2.3 eV too high. Nine of the alloy channels weren't compared, SiGe among them. The channel's gap, which the barrier for electrons subtracts, is unchecked, as are the density, the permittivity and the bonds.", "properties": {}}, "caveats": ["The potential feels no long-range field, and it sets where the ions near the interface end up, and so the interface's dipole. Melting eight pairs again in r²SCAN moved their mean barriers by up to 0.7 eV, and the standard errors leave that out.", "A stack has a gap if r²SCAN gives it over 0.3 eV at its one k-point. The others are averaged in, and the mean is unsound if they are the majority.", "By our own rule, a cell is partly crystallised if its cations' strongest Bragg peak is over half a perfect crystal's. Glassy ones have 0.15 to 0.4 of it, and some lie between.", "The hybrid's gaps of these glasses can miss those of real films by about 2 eV either way. Silica's is 9.9 eV against a measured 8.9 (Afanas'ev and Stesmans, 2000)."], "this_stack": {"electron_barrier_ev": 1.15, "hole_barrier_ev": 1.694, "r2scan_gap_at_one_k_point_ev": 1.439}, "mean_of_all_stacks": {"electron_barrier_ev": 1.586, "hole_barrier_ev": 1.257, "percent_with_a_gap": 100.0}, "partly_crystallised": false, "strongest_bragg_peak_of_the_cations": 0.162, "mean_atom_of_the_channel_faces": {"bonds_to_insulator_anions": 2.0, "bonds_to_insulator_cations": 0.125, "bonds_along_the_face": 0.0, "share_with_under_four_bonds": 0.0}, "largest_force_left_ev_angstrom": 0.062, "quench_ps": 14.4, "structure_from_learned_potential": {"lattice_angstrom": [[11.782, 0.0, 0.0], [0.0, 11.782, 0.0], [0.0, 0.0, 34.559]], "sites_fractional": [["Ga", 0.0399, 0.0368, 0.4416], ["In", 0.2647, 0.2714, 0.4351], ["Ga", 0.0121, 0.4948, 0.4155], ["In", 0.2442, 0.7632, 0.4275], ["Ga", 0.4868, 0.9717, 0.4232], ["In", 0.7999, 0.2956, 0.4309], ["Ga", 0.4598, 0.4908, 0.4035], ["In", 0.7124, 0.7031, 0.4314], ["As", 0.1238, 0.3564, 0.3806], ["As", 0.3941, 0.1345, 0.3884], ["As", 0.1024, 0.8853, 0.3889], ["As", 0.3709, 0.6499, 0.3764], ["As", 0.6242, 0.3744, 0.3847], ["As", 0.8963, 0.1306, 0.3915], ["As", 0.6189, 0.8587, 0.3845], ["As", 0.8821, 0.6308, 0.3854], ["Ga", 0.9996, 0.2434, 0.3405], ["In", 0.2519, 0.0054, 0.3457], ["Ga", 0.9989, 0.7564, 0.3427], ["In", 0.2445, 0.4967, 0.3398], ["Ga", 0.5037, 0.2475, 0.3418], ["In", 0.7557, 0.0031, 0.3448], ["Ga", 0.5044, 0.7557, 0.3372], ["In", 0.7532, 0.5034, 0.3406], ["As", 0.1151, 0.125, 0.2983], ["As", 0.385, 0.375, 0.2983], ["As", 0.1151, 0.625, 0.2983], ["As", 0.385, 0.875, 0.2983], ["As", 0.6151, 0.125, 0.2983], ["As", 0.885, 0.375, 0.2983], ["As", 0.6151, 0.625, 0.2983], ["As", 0.885, 0.875, 0.2983], ["Ga", 0.0, 0.0, 0.2557], ["In", 0.25, 0.25, 0.2557], ["Ga", 0.0, 0.5, 0.2557], ["In", 0.25, 0.75, 0.2557], ["Ga", 0.5, 0.0, 0.2557], ["In", 0.75, 0.25, 0.2557], ["Ga", 0.5, 0.5, 0.2557], ["In", 0.75, 0.75, 0.2557], ["As", 0.1151, 0.375, 0.2131], ["As", 0.385, 0.125, 0.2131], ["As", 0.1151, 0.875, 0.2131], ["As", 0.385, 0.625, 0.2131], ["As", 0.6151, 0.375, 0.2131], ["As", 0.885, 0.125, 0.2131], ["As", 0.6151, 0.875, 0.2131], ["As", 0.885, 0.625, 0.2131], ["Ga", 0.0, 0.25, 0.1705], ["In", 0.25, 0.0, 0.1705], ["Ga", 0.0, 0.75, 0.1705], ["In", 0.25, 0.5, 0.1705], ["Ga", 0.5, 0.25, 0.1705], ["In", 0.75, 0.0, 0.1705], ["Ga", 0.5, 0.75, 0.1705], ["In", 0.75, 0.5, 0.1705], ["As", 0.1151, 0.125, 0.1278], ["As", 0.385, 0.375, 0.1278], ["As", 0.1151, 0.625, 0.1278], ["As", 0.385, 0.875, 0.1278], ["As", 0.6151, 0.125, 0.1278], ["As", 0.885, 0.375, 0.1278], ["As", 0.6151, 0.625, 0.1278], ["As", 0.885, 0.875, 0.1278], ["Ga", 0.9921, 0.0038, 0.0877], ["In", 0.2555, 0.2521, 0.0837], ["Ga", 0.9953, 0.5058, 0.0856], ["In", 0.2554, 0.7462, 0.0839], ["Ga", 0.4978, 0.0027, 0.0866], ["In", 0.7483, 0.2531, 0.0843], ["Ga", 0.4939, 0.5048, 0.0837], ["In", 0.7527, 0.7508, 0.0838], ["As", 0.1229, 0.3949, 0.0441], ["As", 0.3988, 0.1274, 0.0415], ["As", 0.1113, 0.8811, 0.0478], ["As", 0.3834, 0.6324, 0.0335], ["As", 0.6176, 0.3899, 0.0427], ["As", 0.8743, 0.1128, 0.042], ["As", 0.6158, 0.8867, 0.0436], ["As", 0.8867, 0.6287, 0.0394], ["Ga", 0.0197, 0.2378, 0.016], ["In", 0.2333, 0.0188, 0.0089], ["Ga", 0.0106, 0.7648, 0.0013], ["In", 0.207, 0.5474, 0.9927], ["Ga", 0.523, 0.2555, 0.9988], ["In", 0.7105, 0.0159, 0.991], ["Ga", 0.525, 0.7616, 0.9961], ["In", 0.7179, 0.5418, 0.9977], ["O", 0.402, 0.3228, 0.9743], ["Zr", 0.395, 0.9674, 0.924], ["Zn", 0.3995, 0.5361, 0.5731], ["N", 0.5336, 0.2932, 0.4999], ["Zn", 0.0288, 0.6262, 0.5489], ["O", 0.5091, 0.8591, 0.9498], ["O", 0.9423, 0.8355, 0.9584], ["Zn", 0.1672, 0.9701, 0.8687], ["Zn", 0.5867, 0.5108, 0.6338], ["O", 0.3929, 0.1609, 0.5863], ["O", 0.7366, 0.4682, 0.6598], ["Zn", 0.8492, 0.3876, 0.5735], ["Zr", 0.7341, 0.6244, 0.5231], ["Zr", 0.6319, 0.9044, 0.5157], ["O", 0.7243, 0.4727, 0.553], ["N", 0.208, 0.0188, 0.5907], ["O", 0.663, 0.2499, 0.5826], ["N", 0.4633, 0.241, 0.7345], ["O", 0.946, 0.058, 0.7546], ["Zn", 0.2645, 0.3478, 0.8423], ["Zn", 0.7859, 0.2672, 0.9677], ["O", 0.7993, 0.4387, 0.7624], ["Zr", 0.9969, 0.2114, 0.5965], ["O", 0.5449, 0.9717, 0.5661], ["O", 0.3052, 0.6949, 0.9074], ["O", 0.7691, 0.9008, 0.6984], ["Zn", 0.4176, 0.1128, 0.8593], ["Zn", 0.1091, 0.7657, 0.8459], ["Zn", 0.7313, 0.73, 0.7016], ["O", 0.5917, 0.8493, 0.6389], ["Zr", 0.9833, 0.6902, 0.92], ["O", 0.4554, 0.662, 0.798], ["O", 0.0367, 0.8367, 0.7971], ["N", 0.6234, 0.5885, 0.4735], ["N", 0.3502, 0.5333, 0.6819], ["Zn", 0.334, 0.6437, 0.6363], ["O", 0.6429, 0.2264, 0.7915], ["Zr", 0.7843, 0.4618, 0.9013], ["O", 0.1379, 0.5553, 0.4387], ["Zn", 0.8114, 0.9829, 0.7443], ["O", 0.7602, 0.2407, 0.4863], ["O", 0.5654, 0.4663, 0.7284], ["O", 0.0765, 0.6073, 0.8748], ["Zr", 0.7395, 0.3598, 0.8159], ["O", 0.6771, 0.3464, 0.8745], ["O", 0.703, 0.0957, 0.6346], ["Zr", 0.2838, 0.7444, 0.5375], ["O", 0.1142, 0.0735, 0.826], ["O", 0.4403, 0.9056, 0.7893], ["Zn", 0.9491, 0.4406, 0.5033], ["Zn", 0.7435, 0.8465, 0.8133], ["N", 0.5492, 0.3519, 0.6492], ["Zr", 0.7165, 0.0845, 0.8265], ["N", 0.7481, 0.0282, 0.5269], ["N", 0.0376, 0.4559, 0.694], ["Zn", 0.6149, 0.169, 0.7364], ["O", 0.4036, 0.3784, 0.5701], ["O", 0.8597, 0.6409, 0.6903], ["Zr", 0.6451, 0.973, 0.6691], ["Zn", 0.034, 0.4835, 0.8358], ["Zn", 0.498, 0.6698, 0.495], ["O", 0.1066, 0.5006, 0.5225], ["Zn", 0.5878, 0.1573, 0.9175], ["O", 0.7535, 0.8049, 0.4815], ["Zr", 0.658, 0.7685, 0.9215], ["N", 0.4175, 0.1404, 0.9187], ["O", 0.2311, 0.512, 0.8319], ["N", 0.6864, 0.9731, 0.7798], ["O", 0.5272, 0.0251, 0.709], ["Zr", 0.0801, 0.9858, 0.7713], ["O", 0.361, 0.8971, 0.4428], ["O", 0.0959, 0.3299, 0.8309], ["N", 0.1972, 0.6541, 0.7411], ["N", 0.3354, 0.9548, 0.8679], ["N", 0.2165, 0.7563, 0.6513], ["N", 0.2437, 0.3281, 0.4958], ["O", 0.2312, 0.0864, 0.7511], ["Zr", 0.3693, 0.0011, 0.5592], ["O", 0.95, 0.2813, 0.9691], ["Zr", 0.0861, 0.9543, 0.5492], ["Zn", 0.6643, 0.3311, 0.531], ["Zr", 0.5344, 0.782, 0.5894], ["O", 0.932, 0.3371, 0.894], ["N", 0.6671, 0.7554, 0.5529], ["Zn", 0.8787, 0.1472, 0.5161], ["Zn", 0.4619, 0.6434, 0.6984], ["N", 0.3777, 0.4405, 0.4449], ["Zr", 0.9078, 0.5208, 0.6537], ["Zn", 0.0987, 0.0369, 0.6835], ["O", 0.7346, 0.4166, 0.9546], ["Zn", 0.1917, 0.7965, 0.9339], ["O", 0.2562, 0.7383, 0.8227], ["Zn", 0.6292, 0.648, 0.8473], ["Zn", 0.0484, 0.306, 0.6763], ["N", 0.0683, 0.8513, 0.8921], ["N", 0.6471, 0.1772, 0.9694], ["O", 0.2943, 0.0277, 0.6664], ["Zn", 0.1916, 0.5317, 0.7012], ["Zn", 0.6853, 0.0808, 0.5761], ["O", 0.5947, 0.0954, 0.8652], ["Zn", 0.282, 0.0089, 0.4733], ["O", 0.9704, 0.0567, 0.5768], ["Zr", 0.8895, 0.927, 0.9062], ["Zr", 0.589, 0.5958, 0.7698], ["O", 0.9149, 0.4195, 0.4498], ["Zr", 0.4352, 0.3775, 0.693], ["O", 0.455, 0.8026, 0.5227], ["O", 0.3739, 0.5838, 0.5187], ["Zn", 0.6153, 0.1529, 0.4843], ["O", 0.159, 0.2642, 0.5866], ["O", 0.2421, 0.92, 0.5221], ["O", 0.9838, 0.594, 0.6079], ["Zn", 0.7139, 0.4058, 0.7148], ["Zn", 0.1189, 0.3252, 0.5321], ["O", 0.132, 0.1524, 0.9894], ["Zn", 0.5232, 0.4211, 0.8678], ["N", 0.1094, 0.6809, 0.9669], ["O", 0.3614, 0.4459, 0.7665], ["O", 0.5518, 0.7848, 0.8694], ["Zn", 0.2484, 0.1466, 0.8027], ["O", 0.1591, 0.2252, 0.9024], ["Zr", 0.2469, 0.5516, 0.8915], ["Zn", 0.8595, 0.9223, 0.4948], ["Zn", 0.53, 0.4365, 0.4722], ["Zn", 0.0588, 0.1527, 0.9411], ["Zr", 0.362, 0.1109, 0.7125], ["Zn", 0.9505, 0.4816, 0.7408], ["N", 0.3708, 0.4129, 0.8882], ["Zr", 0.2409, 0.515, 0.4819], ["O", 0.9194, 0.5383, 0.9316], ["Zr", 0.7181, 0.2777, 0.6429], ["Zn", 0.4989, 0.2847, 0.6018], ["Zr", 0.3165, 0.2891, 0.927], ["O", 0.1051, 0.9151, 0.717], ["O", 0.1776, 0.1082, 0.4475], ["O", 0.7365, 0.9337, 0.9363], ["Zn", 0.2486, 0.8973, 0.628], ["N", 0.6436, 0.6833, 0.9716], ["O", 0.3634, 0.8398, 0.5869], ["N", 0.9945, 0.0072, 0.494], ["O", 0.8439, 0.2092, 0.8312], ["N", 0.5834, 0.4532, 0.8133], ["O", 0.8985, 0.6021, 0.5166], ["O", 0.8288, 0.7559, 0.8988], ["O", 0.0907, 0.7837, 0.5589], ["O", 0.9924, 0.5694, 0.7868], ["O", 0.3726, 0.098, 0.5109], ["Zr", 0.2973, 0.5958, 0.7865], ["N", 0.8866, 0.3323, 0.6265], ["Zn", 0.1814, 0.7751, 0.7034], ["O", 0.2571, 0.9382, 0.9546], ["O", 0.8099, 0.9535, 0.8524], ["O", 0.5721, 0.0036, 0.4679], ["Zn", 0.0698, 0.7046, 0.7692], ["Zr", 0.4066, 0.8219, 0.8347], ["O", 0.8499, 0.4785, 0.842], ["Zn", 0.5606, 0.8799, 0.7533], ["N", 0.4922, 0.6225, 0.6114], ["O", 0.3224, 0.2469, 0.6746], ["O", 0.961, 0.0861, 0.9033], ["N", 0.3697, 0.2314, 0.8227], ["Zn", 0.8419, 0.6007, 0.8029], ["Zr", 0.3801, 0.2668, 0.5264], ["O", 0.669, 0.5898, 0.8959], ["N", 0.713, 0.6914, 0.8008], ["Zr", 0.0018, 0.2195, 0.8617], ["Zr", 0.2482, 0.1626, 0.6245], ["Zn", 0.1165, 0.6892, 0.615], ["O", 0.2298, 0.7045, 0.484], ["N", 0.9517, 0.2955, 0.5398], ["O", 0.7216, 0.2405, 0.7011], ["Zr", 0.4718, 0.3275, 0.786], ["N", 0.5782, 0.727, 0.7241], ["O", 0.186, 0.4486, 0.9381], ["Zn", 0.0222, 0.403, 0.9369], ["O", 0.2512, 0.6287, 0.5814], ["N", 0.0787, 0.1666, 0.6534]]}, "structure_after_r2scan": {"lattice_angstrom": [[11.782, 0.0, 0.0], [0.0, 11.782, 0.0], [0.0, 0.0, 34.559]], "sites_fractional": [["Ga", 0.0353, 0.0309, 0.4409], ["In", 0.2632, 0.2618, 0.4347], ["Ga", 0.0107, 0.4908, 0.4153], ["In", 0.2373, 0.7503, 0.4262], ["Ga", 0.4817, 0.962, 0.4224], ["In", 0.7945, 0.2917, 0.4303], ["Ga", 0.4574, 0.4882, 0.4036], ["In", 0.7085, 0.6946, 0.4309], ["As", 0.1225, 0.3517, 0.3808], ["As", 0.3931, 0.1289, 0.388], ["As", 0.0991, 0.8801, 0.3884], ["As", 0.3706, 0.6464, 0.3755], ["As", 0.6215, 0.372, 0.3841], ["As", 0.8944, 0.1284, 0.3907], ["As", 0.6178, 0.8531, 0.3841], ["As", 0.8818, 0.629, 0.3857], ["Ga", 0.9975, 0.242, 0.3404], ["In", 0.2489, 0.0018, 0.3461], ["Ga", 0.9974, 0.7541, 0.3423], ["In", 0.242, 0.4934, 0.3401], ["Ga", 0.5013, 0.2453, 0.3416], ["In", 0.7537, 0.0004, 0.3454], ["Ga", 0.5034, 0.7537, 0.3369], ["In", 0.7523, 0.5025, 0.3409], ["As", 0.1151, 0.125, 0.2983], ["As", 0.385, 0.375, 0.2983], ["As", 0.1151, 0.625, 0.2983], ["As", 0.385, 0.875, 0.2983], ["As", 0.6151, 0.125, 0.2983], ["As", 0.885, 0.375, 0.2983], ["As", 0.6151, 0.625, 0.2983], ["As", 0.885, 0.875, 0.2983], ["Ga", 0.0, 0.0, 0.2557], ["In", 0.25, 0.25, 0.2557], ["Ga", 0.0, 0.5, 0.2557], ["In", 0.25, 0.75, 0.2557], ["Ga", 0.5, 0.0, 0.2557], ["In", 0.75, 0.25, 0.2557], ["Ga", 0.5, 0.5, 0.2557], ["In", 0.75, 0.75, 0.2557], ["As", 0.1151, 0.375, 0.2131], ["As", 0.385, 0.125, 0.2131], ["As", 0.1151, 0.875, 0.2131], ["As", 0.385, 0.625, 0.2131], ["As", 0.6151, 0.375, 0.2131], ["As", 0.885, 0.125, 0.2131], ["As", 0.6151, 0.875, 0.2131], ["As", 0.885, 0.625, 0.2131], ["Ga", 0.0, 0.25, 0.1705], ["In", 0.25, 0.0, 0.1705], ["Ga", 0.0, 0.75, 0.1705], ["In", 0.25, 0.5, 0.1705], ["Ga", 0.5, 0.25, 0.1705], ["In", 0.75, 0.0, 0.1705], ["Ga", 0.5, 0.75, 0.1705], ["In", 0.75, 0.5, 0.1705], ["As", 0.1151, 0.125, 0.1278], ["As", 0.385, 0.375, 0.1278], ["As", 0.1151, 0.625, 0.1278], ["As", 0.385, 0.875, 0.1278], ["As", 0.6151, 0.125, 0.1278], ["As", 0.885, 0.375, 0.1278], ["As", 0.6151, 0.625, 0.1278], ["As", 0.885, 0.875, 0.1278], ["Ga", 0.9942, 0.0013, 0.0872], ["In", 0.2576, 0.2496, 0.0836], ["Ga", 0.9966, 0.5036, 0.0854], ["In", 0.2569, 0.744, 0.0837], ["Ga", 0.4999, 0.0002, 0.0862], ["In", 0.7494, 0.2511, 0.0843], ["Ga", 0.4942, 0.5031, 0.0832], ["In", 0.7545, 0.7482, 0.0837], ["As", 0.1219, 0.3887, 0.044], ["As", 0.3992, 0.1235, 0.0411], ["As", 0.1109, 0.8762, 0.0473], ["As", 0.3824, 0.6269, 0.0329], ["As", 0.6162, 0.3841, 0.0425], ["As", 0.8719, 0.1074, 0.0419], ["As", 0.6159, 0.8811, 0.0433], ["As", 0.887, 0.624, 0.0391], ["Ga", 0.0187, 0.2311, 0.0159], ["In", 0.2353, 0.012, 0.0081], ["Ga", 0.0109, 0.7588, 0.0009], ["In", 0.2042, 0.5388, 0.9924], ["Ga", 0.5228, 0.249, 0.9976], ["In", 0.7091, 0.0088, 0.9902], ["Ga", 0.5261, 0.7535, 0.996], ["In", 0.7196, 0.5334, 0.9974], ["O", 0.4008, 0.3158, 0.9736], ["Zr", 0.3968, 0.9569, 0.9228], ["Zn", 0.389, 0.5203, 0.5723], ["N", 0.533, 0.2751, 0.498], ["Zn", 0.0281, 0.6131, 0.5473], ["O", 0.5106, 0.8508, 0.95], ["O", 0.9408, 0.8267, 0.9581], ["Zn", 0.1681, 0.9593, 0.8686], ["Zn", 0.5839, 0.4952, 0.6321], ["O", 0.3906, 0.1442, 0.5859], ["O", 0.7346, 0.4544, 0.6582], ["Zn", 0.8464, 0.3732, 0.5718], ["Zr", 0.7306, 0.6094, 0.5217], ["Zr", 0.6224, 0.8879, 0.5143], ["O", 0.7197, 0.4581, 0.5516], ["N", 0.204, 0.0031, 0.5898], ["O", 0.6616, 0.235, 0.5819], ["N", 0.4625, 0.2228, 0.7333], ["O", 0.9494, 0.0441, 0.7524], ["Zn", 0.2616, 0.3344, 0.8413], ["Zn", 0.7859, 0.2582, 0.9674], ["O", 0.7773, 0.445, 0.7627], ["Zr", 0.9963, 0.1968, 0.5967], ["O", 0.5414, 0.956, 0.5661], ["O", 0.3031, 0.683, 0.9069], ["O", 0.772, 0.8771, 0.6985], ["Zn", 0.4186, 0.1042, 0.859], ["Zn", 0.1111, 0.7538, 0.8458], ["Zn", 0.7366, 0.7075, 0.7043], ["O", 0.5943, 0.83, 0.638], ["Zr", 0.9826, 0.6816, 0.9198], ["O", 0.4612, 0.6444, 0.7991], ["O", 0.0361, 0.8225, 0.7968], ["N", 0.6194, 0.5764, 0.4721], ["N", 0.3483, 0.5143, 0.6815], ["Zn", 0.3366, 0.6281, 0.6374], ["O", 0.6436, 0.2141, 0.7904], ["Zr", 0.7811, 0.4529, 0.9008], ["O", 0.1384, 0.5542, 0.437], ["Zn", 0.8151, 0.9656, 0.7438], ["O", 0.7626, 0.2314, 0.4853], ["O", 0.558, 0.4515, 0.7269], ["O", 0.0748, 0.5975, 0.8743], ["Zr", 0.7384, 0.3486, 0.8153], ["O", 0.6761, 0.3358, 0.874], ["O", 0.7037, 0.0785, 0.6341], ["Zr", 0.2777, 0.7321, 0.537], ["O", 0.1158, 0.0588, 0.8247], ["O", 0.4423, 0.8902, 0.7871], ["Zn", 0.9482, 0.4249, 0.5027], ["Zn", 0.7504, 0.836, 0.8137], ["N", 0.5483, 0.3361, 0.648], ["Zr", 0.716, 0.0736, 0.8253], ["N", 0.7378, 0.0194, 0.5246], ["N", 0.0355, 0.4387, 0.6933], ["Zn", 0.6157, 0.1522, 0.7355], ["O", 0.4013, 0.3624, 0.5688], ["O", 0.8641, 0.6101, 0.6964], ["Zr", 0.6504, 0.9524, 0.6684], ["Zn", 0.0365, 0.4744, 0.8336], ["Zn", 0.4946, 0.659, 0.4938], ["O", 0.1046, 0.4869, 0.5202], ["Zn", 0.589, 0.1487, 0.9166], ["O", 0.7491, 0.7951, 0.4809], ["Zr", 0.659, 0.7605, 0.9215], ["N", 0.4185, 0.1306, 0.9182], ["O", 0.2278, 0.501, 0.8315], ["N", 0.6892, 0.9595, 0.7788], ["O", 0.5305, 0.008, 0.7064], ["Zr", 0.0812, 0.9703, 0.7707], ["O", 0.3541, 0.8874, 0.4399], ["O", 0.0933, 0.319, 0.8315], ["N", 0.2007, 0.6384, 0.7412], ["N", 0.337, 0.9454, 0.8666], ["N", 0.216, 0.7379, 0.6503], ["N", 0.244, 0.3174, 0.4951], ["O", 0.2354, 0.0651, 0.7504], ["Zr", 0.3665, 0.9862, 0.558], ["O", 0.9497, 0.2733, 0.9691], ["Zr", 0.0817, 0.9407, 0.5482], ["Zn", 0.6603, 0.3167, 0.53], ["Zr", 0.5307, 0.7667, 0.5891], ["O", 0.9278, 0.3247, 0.8943], ["N", 0.6606, 0.7387, 0.5515], ["Zn", 0.8814, 0.1379, 0.5146], ["Zn", 0.464, 0.6186, 0.7004], ["N", 0.3746, 0.4317, 0.4439], ["Zr", 0.9083, 0.4956, 0.652], ["Zn", 0.099, 0.0205, 0.6834], ["O", 0.7342, 0.4079, 0.9542], ["Zn", 0.1919, 0.7873, 0.9337], ["O", 0.2587, 0.7278, 0.8217], ["Zn", 0.6254, 0.6441, 0.8476], ["Zn", 0.0501, 0.2872, 0.6784], ["N", 0.0693, 0.8406, 0.8918], ["N", 0.6466, 0.1697, 0.9688], ["O", 0.2908, 0.0098, 0.6654], ["Zn", 0.1899, 0.5132, 0.7021], ["Zn", 0.6827, 0.0646, 0.5756], ["O", 0.5946, 0.0845, 0.8642], ["Zn", 0.2765, 0.9965, 0.4719], ["O", 0.9656, 0.0443, 0.5756], ["Zr", 0.8913, 0.9186, 0.906], ["Zr", 0.5989, 0.5751, 0.7707], ["O", 0.9125, 0.4136, 0.4488], ["Zr", 0.4327, 0.3579, 0.6915], ["O", 0.4512, 0.7954, 0.5205], ["O", 0.3709, 0.5735, 0.5178], ["Zn", 0.6249, 0.1316, 0.487], ["O", 0.1579, 0.2512, 0.5871], ["O", 0.2359, 0.9078, 0.5207], ["O", 0.9811, 0.5765, 0.6076], ["Zn", 0.708, 0.3941, 0.7133], ["Zn", 0.1212, 0.3139, 0.5325], ["O", 0.1305, 0.1441, 0.9899], ["Zn", 0.519, 0.4055, 0.8666], ["N", 0.1083, 0.6731, 0.9669], ["O", 0.3567, 0.4291, 0.7668], ["O", 0.5506, 0.7797, 0.87], ["Zn", 0.2534, 0.1267, 0.802], ["O", 0.1587, 0.2145, 0.9026], ["Zr", 0.2447, 0.5396, 0.8914], ["Zn", 0.8504, 0.9177, 0.4944], ["Zn", 0.5273, 0.4198, 0.4709], ["Zn", 0.0585, 0.1454, 0.9413], ["Zr", 0.3652, 0.0888, 0.7116], ["Zn", 0.9345, 0.4969, 0.7359], ["N", 0.367, 0.4004, 0.8873], ["Zr", 0.2402, 0.5057, 0.4805], ["O", 0.9169, 0.5301, 0.9309], ["Zr", 0.7162, 0.2615, 0.642], ["Zn", 0.4975, 0.2692, 0.6005], ["Zr", 0.3158, 0.2776, 0.9265], ["O", 0.1055, 0.8969, 0.7165], ["O", 0.1739, 0.0995, 0.4464], ["O", 0.7373, 0.9265, 0.9359], ["Zn", 0.243, 0.8805, 0.6272], ["N", 0.6443, 0.6747, 0.9716], ["O", 0.3589, 0.8239, 0.5854], ["N", 0.9887, 0.0, 0.4933], ["O", 0.8431, 0.1982, 0.8302], ["N", 0.5794, 0.4366, 0.8131], ["O", 0.8951, 0.5873, 0.5165], ["O", 0.8295, 0.7476, 0.8984], ["O", 0.0878, 0.7701, 0.5574], ["O", 0.988, 0.5596, 0.7853], ["O", 0.3673, 0.0836, 0.5101], ["Zr", 0.3012, 0.5822, 0.787], ["N", 0.8842, 0.3191, 0.625], ["Zn", 0.1838, 0.7571, 0.7029], ["O", 0.259, 0.9297, 0.9539], ["O", 0.811, 0.9446, 0.8522], ["O", 0.5663, 0.9879, 0.4671], ["Zn", 0.0741, 0.6916, 0.7691], ["Zr", 0.408, 0.8115, 0.8336], ["O", 0.8495, 0.4655, 0.8415], ["Zn", 0.5677, 0.8584, 0.7536], ["N", 0.4867, 0.606, 0.6095], ["O", 0.3229, 0.2258, 0.6736], ["O", 0.9624, 0.0765, 0.9034], ["N", 0.3689, 0.2188, 0.8219], ["Zn", 0.8423, 0.5929, 0.8052], ["Zr", 0.3796, 0.2517, 0.5249], ["O", 0.6689, 0.5833, 0.8955], ["N", 0.7128, 0.6823, 0.8014], ["Zr", 0.9987, 0.2096, 0.8617], ["Zr", 0.2472, 0.1461, 0.6239], ["Zn", 0.1159, 0.6659, 0.6152], ["O", 0.2299, 0.695, 0.483], ["N", 0.9528, 0.283, 0.5395], ["O", 0.7209, 0.2292, 0.7001], ["Zr", 0.4699, 0.3124, 0.7845], ["N", 0.5809, 0.7055, 0.7251], ["O", 0.1824, 0.4395, 0.9378], ["Zn", 0.0185, 0.395, 0.9365], ["O", 0.242, 0.6124, 0.5789], ["N", 0.0756, 0.1502, 0.6531]]}, "definitions": "The barrier for holes is the channel's valence edge less the insulator's, and that for electrons is the insulator's conduction edge less the channel's. By our own rule, the glass's valence edge passes over one filled level for every 20 anions, which in oxides usually puts it 0.2 to 0.7 eV under the highest, and with nitrogen can put it further. Its conduction edge passes over up to as many empty levels that are spread over fewer than ten atoms.", "run_times": ["r²SCAN and HSE06 on the channel's crystal in our DFT code (8 atoms): 279 s on 16 vCPUs (AMD EPYC).", "melt, quench and vibrations of the glass with PET-MAD, 6 runs (122 atoms): 2,447 to 2,571 s each on 4 vCPUs (AMD EPYC).", "r²SCAN relaxation of the glass in our DFT code, 6 runs (122 atoms): 163 to 595 s each on 16 vCPUs (AMD EPYC, Intel Xeon).", "levels of the glass in our DFT code, once with HSE06 and twice with dielectric-dependent PBE0, 6 runs (122 atoms): 713 to 1,082 s each on 16 vCPUs (Intel Xeon).", "melt and quench of the insulator on the channel with PET-MAD, 10 runs (265 atoms): 601 to 1,542 s each on 16 vCPUs (AMD EPYC, Intel Xeon).", "r²SCAN relaxation of the stack in our DFT code, 10 runs (265 atoms): 238 to 955 s each on 16 vCPUs (AMD EPYC, Intel Xeon)."]}